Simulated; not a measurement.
{"property": "hyperfine couplings of a paramagnetic defect, as ESR and ENDOR would see them", "host": "α-quartz SiO₂", "formula": "SiO2", "defect": "a vacancy of Si next to an interstitial H", "symbol": "v_Si–H_i", "charge": 0, "spin_S": "1/2", "method": "Every coupling is calculated by DFT, and not measured, in the plane-wave PAW program VASP 6.6.1 (a patched build), with the tensors as in Szász, Hornos, Marsman and Gali (Phys. Rev. B 88, 075202). Each is under its method's name: the screened hybrid HSE06; DD-PBE0, an unscreened hybrid with a share of 1/ε∞ = 0.417 of exact exchange (with ε∞ from r²SCAN in our DFT code); the meta-GGA r²SCAN; or the GGA PBEsol. With less exact exchange a trapped carrier tends to spread further. The cell has 144 sites, on r²SCAN's lattice from our DFT code, with the Γ point alone, a cutoff of 400 eV and the PAW files H, O and Si_GW. The starting structure and the spin came from an earlier search over sites, shapes and spins, in r²SCAN and HSE06 in our DFT code. HSE06 relaxed it at that spin, aiming at forces under 0.05 eV/Å. Each method was then made self-consistent at that one structure and spin, from HSE06's orbitals. The contact term includes VASP's perturbative term for the core's polarisation at O, which VASP finds with a GGA's potential in every method. It leaves out the frozen core's polarisation at Si. The calculation is scalar-relativistic, with no spin–orbit coupling, and so has no g shift and no orbital term. It has no vibrations either. Nuclear spins, moments and abundances are from EasySpin's table, after Stone (IAEA INDC(NDS)-0658 and 0650).", "lab_check": "For nuclei other than transition-metal guests' own, the method passed its check against 73 measured couplings of 45 centres: HSE06's median error in a coupling's size was 7%, with 65 within 30%. DD-PBE0's was 7%, r²SCAN's 10% and PBEsol's 19%. HSE06's median error in 16 measured quadrupole couplings' sizes was 8%, and 58 of 71 centres had the point group of their source's model. Signs weren't checked, and many of the measured values were read from abstracts or from others' tables. Another 8 measured centres have no finished calculation.", "known_error": "In tests in HSE06 on a few centres, the largest coupling of the atom with the most spin changed by up to 7% in a cell twice as large (5 centres, in SiC, AlN, Si₃N₄ and HfO₂), by up to 3% with a higher cutoff and finer grids (9 centres), and by under 1% when relaxed further (10). In the first two of those tests, weaker couplings changed by up to 11% and 6%. All of those were at the Γ point. For five more centres in smaller cells of InGaZnO₄, In₂O₃ and ZnO, three of them at a mean-value point, the higher cutoff and finer grids changed none by over 4%. In narrower gaps the spin reaches further, and the errors are larger: for Se⁺ in Si, in PBEsol, 512 sites on a mesh changed the nearest Si's coupling by about 20%, and a weaker one by over a factor of two. Each PAW file was tested on a few small radicals or free ions, against all-electron X2C in PySCF in the same functional, with the coupling's operator by our own code. Each isotope below has VASP's error in a for the worst test with s-like spin, and for the worst with pure p or d spin, whose a comes from polarisation alone, where there was such a test. Those errors are percentages of the all-electron HSE06 value, and a positive one lies on the side away from zero. With p or d spin, much of r²SCAN's and PBEsol's difference from HSE06 in a is this error in the core's treatment, so b and the atoms' spins compare the functionals more fairly. The field gradients weren't tested in that way. Quadrupole couplings of B, Zn, Ga, Ge and In may be somewhat off. Searching 61 defects again, with three times the random moves, found a lower state at 7 of their 183 stable charges (4%).", "definitions": "Couplings are for H = S·A·I, with the state's whole spin S, and include the sign of the isotope's magnetic moment. The isotropic part a is the contact term. The axial part b is half of the dipolar principal value of largest size, so an axial tensor has a + 2b along its axis and a − b across it. At g = 2, 28.0 MHz splits a line by 1 mT. Vzz is the electric field gradient's principal value of largest size, and η is |Vxx − Vyy|/|Vzz|. In the methods other than HSE06, b and Vzz are from the principal values whose axes lie nearest to HSE06's. An atom's spin is the net spin, in electrons, of all the space that is nearer to it than to any other atom, so a vacancy's is shared among its neighbours. The parts by angular momentum are those within its PAW sphere, which misses much of a diffuse orbital and can take in some of a neighbour's. Places are in Å from the defect's middle. They and the axes are in the Cartesian frame of the primitive cell below. A small v is a vacancy.", "structure_in_HSE06": {"in_words": "One O lies between the sites, with 2 Si at 1.69 to 1.70 Å and 1 H at 2.19 Å. One H lies between the sites, with 1 O at 0.96 Å. One O lies 0.79 Å from a 2-fold site of O, with 1 O at 1.33 Å. A 2-fold site of O is empty, 1.66 Å from the O, 2.00 Å from the H and 2.99 Å from the O. A 4-fold site of Si is empty, 1.59 Å from the O, 0.93 Å from the H and 1.81 Å from the O. A 2-fold site of O is empty, 1.34 Å from the O, 2.23 Å from the H and 2.28 Å from the O. A host's atom between the sites, with an empty site beside it, has sometimes just swung aside, with its bonds whole.", "atoms_as_element_x_y_z_spin": ["O -0.11 1.67 -0.15 0.73", "O 1.12 -0.94 0.09 0.00", "H -0.91 -0.46 0.77 0.00", "O -1.21 -0.66 1.66 0.00", "O -0.93 0.91 -0.89 0.26", "Si 2.06 -0.72 1.48 0.00", "Si 1.17 -2.07 -1.17 0.00", "O 2.20 0.66 2.42 0.00", "O -0.09 -2.83 -1.98 0.00", "Si -0.29 -4.02 -3.13 0.00", "O -0.77 -5.39 -2.41 0.00", "O 4.00 0.90 4.57 0.00"]}, "spin_on_all_atoms_by_element": {"HSE06": {"H": 0.0, "O": 1.0, "Si": 0.01}, "DD-PBE0": {"H": 0.0, "O": 1.0, "Si": 0.0}, "r²SCAN": {"H": 0.0, "O": 1.0, "Si": 0.0}, "PBEsol": {"H": 0.0, "O": 0.99, "Si": 0.01}}, "isotopes": {"¹⁷O": {"I": "5/2", "γ/2π_MHz/T": -5.774, "Q_barn": -0.0256, "natural_abundance_percent": 0.038, "tests_on_radicals": {"with s-like spin": {"all_electron_a_in_HSE06_MHz": -275, "VASP's_error_percent": {"HSE06": 3, "r²SCAN": 15, "PBEsol": 6}}, "with pure p spin": {"all_electron_a_in_HSE06_MHz": -58.8, "VASP's_error_percent": {"HSE06": 5, "r²SCAN": 69, "PBEsol": 19}}, "VASP's_error_in_b_in_HSE06_percent": 2}}, "¹H": {"I": "1/2", "γ/2π_MHz/T": 42.577, "natural_abundance_percent": 99.9885, "tests_on_radicals": {"with s-like spin": {"all_electron_a_in_HSE06_MHz": 1440, "VASP's_error_percent": {"HSE06": 0, "r²SCAN": 1, "PBEsol": 0}}}}, "²⁹Si": {"I": "1/2", "γ/2π_MHz/T": -8.465, "natural_abundance_percent": 4.6832, "tests_on_radicals": {"with s-like spin": {"all_electron_a_in_HSE06_MHz": -416, "VASP's_error_percent": {"HSE06": 1, "r²SCAN": -5, "PBEsol": 2}}, "with pure p spin": {"all_electron_a_in_HSE06_MHz": -145, "VASP's_error_percent": {"HSE06": 3, "r²SCAN": -15, "PBEsol": 8}}, "VASP's_error_in_b_in_HSE06_percent": -1}}}, "about_the_shells": "No symmetry was imposed on the runs. The approximate point group has those of the crystal's operations that keep the nearby atoms within 0.07 Å (0.2 Å in a flexible network, if its bonds match), and the main spins and their couplings within 15%, in HSE06 or on a mesh if one was run. Spins and tensors are averaged over it, since the supercell and its k-point often have less symmetry than the defect. Where they split like nuclei by more than that, the group found is too low. A shell is the nuclei of one element that lie about as far from the defect's middle and whose principal values match within about 5% of the largest, by symmetry or by chance. Its values are their mean, and its place, neighbours and axis are those of one of them. Only the defect's own atoms, those with the most spin and the most strongly coupled are given, and none that lies nearly as close to the defect's image in the next cell. The values are for one frozen structure, whose spin can be gathered on fewer atoms than ESR finds. A real centre that hops or tunnels between like distortions shows their average, and one on another of the host's sites may differ.", "approximate_point_group": "C1", "shells": [{"nucleus": "¹⁷O", "count": 1, "role": "the defect's own and the one with the most spin in HSE06", "place_Å": "-0.11 1.67 -0.15", "neighbours": "1 O at 1.33 Å", "spin_on_each_atom": {"HSE06": 0.727, "DD-PBE0": 0.765, "r²SCAN": 0.71, "PBEsol": 0.67}, "spin_in_its_sphere_in_HSE06": {"s": 0.01, "p": 0.599}, "isotropic_a_MHz": {"HSE06": -44.6, "DD-PBE0": -62.4, "r²SCAN": -85.9}, "core's_part_of_a_in_HSE06_MHz": 102, "axial_b_MHz": {"HSE06": -122, "DD-PBE0": -128, "r²SCAN": -121, "PBEsol": -110}, "principal_values_in_HSE06_MHz": [-289, 78.1, 77.0], "axis_of_b_in_HSE06": "-0.70 0.06 0.71", "quadrupole_coupling_eQVzz/h_MHz": {"HSE06": 20.3, "DD-PBE0": 20.9, "r²SCAN": 20.1, "PBEsol": 19.1}, "η_in_HSE06": 0.52}, {"nucleus": "¹⁷O", "count": 1, "role": "the defect's own", "place_Å": "-0.93 0.91 -0.89", "from_the_nearest_atom_with_the_most_spin_Å": 1.33, "neighbours": "1 O at 1.33 Å and 1 Si at 1.71 Å", "spin_on_each_atom": {"HSE06": 0.257, "DD-PBE0": 0.226, "r²SCAN": 0.271, "PBEsol": 0.297}, "spin_in_its_sphere_in_HSE06": {"s": 0.004, "p": 0.207}, "isotropic_a_MHz": {"HSE06": -25.5, "DD-PBE0": -33.5, "r²SCAN": -39.5, "PBEsol": -10.8}, "core's_part_of_a_in_HSE06_MHz": 38.0, "axial_b_MHz": {"HSE06": -49.2, "DD-PBE0": -45.7, "r²SCAN": -50.5, "PBEsol": -52.7}, "principal_values_in_HSE06_MHz": [-124, 25.8, 21.6], "axis_of_b_in_HSE06": "-0.70 0.06 0.71", "quadrupole_coupling_eQVzz/h_MHz": {"HSE06": -12.8, "DD-PBE0": -13.5, "r²SCAN": -12.8, "PBEsol": -11.7}, "η_in_HSE06": 0.2}, {"nucleus": "¹H", "count": 1, "role": "the defect's own", "place_Å": "-0.91 -0.46 0.77", "from_the_nearest_atom_with_the_most_spin_Å": 2.45, "neighbours": "1 O at 0.96 Å", "spin_on_each_atom": {"HSE06": 0.0, "DD-PBE0": -0.001, "r²SCAN": 0.0, "PBEsol": 0.0}, "isotropic_a_MHz": {"HSE06": 0.24, "DD-PBE0": 0.34, "r²SCAN": 0.26, "PBEsol": 0.06}, "axial_b_MHz": {"HSE06": 4.77, "DD-PBE0": 4.78, "r²SCAN": 4.78, "PBEsol": 4.75}, "principal_values_in_HSE06_MHz": [9.77, -5.19, -3.88], "axis_of_b_in_HSE06": "0.18 0.85 -0.50"}, {"nucleus": "¹⁷O", "count": 1, "role": "the defect's own", "place_Å": "1.12 -0.94 0.09", "from_the_nearest_atom_with_the_most_spin_Å": 2.9, "neighbours": "2 Si at 1.69 to 1.70 Å", "spin_on_each_atom": {"HSE06": 0.0, "DD-PBE0": -0.001, "r²SCAN": 0.0, "PBEsol": 0.0}, "isotropic_a_MHz": {"HSE06": 0.64, "DD-PBE0": 0.68, "r²SCAN": 0.87, "PBEsol": 0.62}, "core's_part_of_a_in_HSE06_MHz": -0.01, "axial_b_MHz": {"HSE06": -0.34, "DD-PBE0": -0.34, "r²SCAN": -0.31, "PBEsol": -0.34}, "principal_values_in_HSE06_MHz": [1.04, 0.92, -0.03], "axis_of_b_in_HSE06": "-0.43 0.89 -0.17", "quadrupole_coupling_eQVzz/h_MHz": {"HSE06": -7.84, "DD-PBE0": -7.94, "r²SCAN": -7.67, "PBEsol": -7.47}, "η_in_HSE06": 0.13}, {"nucleus": "²⁹Si", "count": 1, "place_Å": "-1.85 1.98 -1.87", "from_the_nearest_atom_with_the_most_spin_Å": 2.46, "neighbours": "4 O at 1.59 to 1.71 Å", "spin_on_each_atom": {"HSE06": 0.004, "DD-PBE0": 0.003, "r²SCAN": 0.004, "PBEsol": 0.006}, "spin_in_its_sphere_in_HSE06": {"s": -0.001, "d": 0.002}, "isotropic_a_MHz": {"HSE06": 9.56, "DD-PBE0": 9.6, "r²SCAN": 12.1, "PBEsol": 10.7}, "axial_b_MHz": {"HSE06": 0.62, "DD-PBE0": 0.58, "r²SCAN": 0.62, "PBEsol": 0.73}, "principal_values_in_HSE06_MHz": [10.8, 9.3, 8.59], "axis_of_b_in_HSE06": "0.18 0.97 0.17"}, {"nucleus": "²⁹Si", "count": 1, "place_Å": "-0.16 4.12 -3.42", "from_the_nearest_atom_with_the_most_spin_Å": 4.09, "neighbours": "4 O at 1.60 to 1.61 Å", "spin_on_each_atom": {"HSE06": 0.0, "DD-PBE0": 0.0, "r²SCAN": 0.0, "PBEsol": 0.0}, "isotropic_a_MHz": {"HSE06": -0.35, "DD-PBE0": -0.24, "r²SCAN": -0.45, "PBEsol": -0.56}, "axial_b_MHz": {"HSE06": -0.24, "DD-PBE0": -0.24, "r²SCAN": -0.24, "PBEsol": -0.25}, "principal_values_in_HSE06_MHz": [-0.83, -0.12, -0.1], "axis_of_b_in_HSE06": "-0.08 -0.66 0.75"}, {"nucleus": "²⁹Si", "count": 1, "place_Å": "-2.75 4.10 0.17", "from_the_nearest_atom_with_the_most_spin_Å": 3.6, "neighbours": "4 O at 1.60 to 1.62 Å", "spin_on_each_atom": {"HSE06": 0.0, "DD-PBE0": 0.0, "r²SCAN": 0.0, "PBEsol": 0.0}, "isotropic_a_MHz": {"HSE06": -0.14, "DD-PBE0": -0.17, "r²SCAN": -0.1, "PBEsol": -0.02}, "axial_b_MHz": {"HSE06": -0.3, "DD-PBE0": -0.3, "r²SCAN": -0.3, "PBEsol": -0.29}, "principal_values_in_HSE06_MHz": [-0.74, 0.19, 0.12], "axis_of_b_in_HSE06": "-0.66 0.73 0.16"}, {"nucleus": "²⁹Si", "count": 1, "place_Å": "-0.31 3.89 2.02", "from_the_nearest_atom_with_the_most_spin_Å": 3.11, "neighbours": "4 O at 1.61 to 1.62 Å", "spin_on_each_atom": {"HSE06": 0.0, "DD-PBE0": 0.0, "r²SCAN": 0.0, "PBEsol": 0.0}, "isotropic_a_MHz": {"HSE06": 0.13, "DD-PBE0": 0.11, "r²SCAN": 0.1, "PBEsol": 0.26}, "axial_b_MHz": {"HSE06": -0.42, "DD-PBE0": -0.44, "r²SCAN": -0.42, "PBEsol": -0.41}, "principal_values_in_HSE06_MHz": [-0.71, 0.56, 0.55], "axis_of_b_in_HSE06": "-0.01 0.73 0.68"}], "agreement_between_methods": {"about": "Each is against HSE06. The overlap is 1 − Σ|s − s′|/Σ(|s| + |s′|) over all atoms, and is 1 where their spins are the same. The counts and the mean are over the shells above that have a principal value of 5 MHz or more in HSE06, and the mean is of the changes' sizes, in the principal value whose axis lies nearest to that of HSE06's largest.", "DD-PBE0": {"overlap_of_the_atoms'_spins": 0.96, "shells_with_the_same_sign_of_a": "4 of 4", "same_strongest_shell": true, "mean_change_in_the_largest_principal_value_percent": 3}, "r²SCAN": {"overlap_of_the_atoms'_spins": 0.98, "shells_with_the_same_sign_of_a": "4 of 4", "same_strongest_shell": true, "mean_change_in_the_largest_principal_value_percent": 13}, "PBEsol": {"overlap_of_the_atoms'_spins": 0.94, "shells_with_the_same_sign_of_a": "4 of 4", "same_strongest_shell": true, "mean_change_in_the_largest_principal_value_percent": 10}}, "host_crystal": {"space_group": "P3_221", "primitive_cell_Å": ["4.9192 0.0000 0.0000", "-2.4596 4.2602 0.0000", "0.0000 0.0000 5.4160"], "supercell_matrix": [[-2, 1, 0], [-2, -3, 0], [2, 1, 2]], "nearest_image_Å": 13}, "run_times": ["a rough start in PBEsol or PBEsol+U, an HSE06 relaxation, and the couplings in HSE06 and then in the three other methods, in VASP (144 atoms): 7,354 s on 16 vCPUs (Intel Xeon)."]}